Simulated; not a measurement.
{"formula": "Ba2YbCu3O7", "space_group": "Pmmm", "property": "magnetic moments under pressure", "method": {"name": "r²SCAN, from cells of slightly less and more volume with the shape and atoms relaxed, at 0 K", "program": "dft", "known_error": "In our tests of r²SCAN on three strongly magnetic metals, the net moment's fall with pressure was within 12% of the measured one in two of them, but three times too small in YFe₂, and in 29 crystals whose d ln m/d ln V was 1 or more, another meta-GGA found no magnetic order in half, and typically differed by a factor of two in the rest."}, "notes": ["The values leave out spin–orbit coupling.", "The remaining notes are on the crystal's structure and ground state.", "r²SCAN binds trivalent Yb too weakly, by about 0.6 eV for each Yb atom beyond its usual error, and divalent YbCl₂ by 0.4, in our tests against measurement. It also puts Yb's filled 4f levels too high, which narrows the gap of a compound of divalent Yb or closes it. r²SCAN binds monovalent Cu in oxides too weakly against divalent Cu and the metal, by about 0.1 eV for each Cu atom in our test against measurement. So it makes Cu₂O unstable against CuO and Cu, though the real one is stable.", "r²SCAN can give a metal moments that are too large, or that the real one lacks, and can choose the wrong order."], "caution": "Some of these results are doubtful; see the notes after them.", "values": {"log_moment_slope_with_log_volume": null, "hydrostatic_bulk_modulus_GPa": 119}, "measured": ["Measured: bulk modulus 155 GPa (powder, oxygen-deficient O7-δ, high-pressure X-ray diffraction).", "Measured: bulk modulus 155 GPa (powder, oxygen content 7-δ, high-pressure X-ray diffraction)."], "structure": {"cell": {"a": 3.801, "b": 3.858, "c": 11.616}, "sites": [["Ba", "2q", 0, 0, 0.3173], ["Yb", "1a", 0, 0, 0], ["Cu", "1h", 0.5, 0.5, 0.5], ["Cu", "2t", 0.5, 0.5, 0.1427], ["O", "1d", 0.5, 0, 0.5], ["O", "2r", 0, 0.5, 0.1197], ["O", "2s", 0.5, 0, 0.12], ["O", "2t", 0.5, 0.5, 0.3406]], "relaxed_in": "r²SCAN", "starting_structure": "a calculated one from the Open Quantum Materials Database"}, "ground_state": {"method": "r²SCAN", "program": "dft", "energy_above_hull_meV_per_atom": 9, "magnetic_order": "antiferromagnetic"}, "notes_on_the_results": {"notes": ["With 2% less and more volume (steps of 0.02 in ln V), and the shape and atoms relaxed, in the same magnetic order, the pressure changes by +2.55 and −2.22 GPa, which is a bulk modulus of 119 GPa. Each 1% of volume changes a by 0.23%, b by 0.19% and c by 0.58%.", "Its elastic constants didn't settle whether the structure is mechanically stable, and these results are for it with its symmetry kept.", "The remaining notes are on the crystal's structure and ground state.", "With an open 4f shell on Yb, the crystal may really have a gap: in our tests r²SCAN left none in NaYbS₂, to which HSE06 gave 2.2 eV.", "Spin–orbit coupling's changes are from two runs, with it and without it. The run without it is a repeat from larger moments, since a first one ended in another state. The run without it has the ground state's energy to within 3 meV per atom, and no repeat with it ended clearly lower, though a few starts can't rule out a lower state."]}, "run_times": {"this_property": ["r²SCAN relaxation in a fixed cell, 8 runs (26 atoms, 300 k-points, spin-polarised): from 8.6 min (5 steps) to 13 min (7 steps) on 16 vCPUs (AMD EPYC), summing to 81 min."]}}